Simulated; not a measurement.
{"formula": "BaCu2GeS4", "space_group": "P3_121", "property": "point defect", "of": {"defect": "S vacancy", "site": ["S", "6c", 0.0461, 0.5306, 0.0528]}, "method": {"name": "HSE06 supercell at one k-point, with the atoms held where r²SCAN left them after a search in PBEsol, and corrected for its size", "program": "VASP 6.6.1, with our DFT code for the band gap and the permittivities, and pydefect 0.10.1 for the correction", "known_error": "Seven anion vacancies' levels were 0.5 eV from measured ones on average."}, "notes": ["The remaining notes are on the crystal's structure and ground state.", "A measured crystal that otherwise matches it is reported with a distortion to a lower symmetry, which the calculated one lacks.", "r²SCAN puts Cu's and Ag's filled d levels too high, so such a compound's gap is typically 0.6 to 1.1 eV too narrow, and can close."], "caution": "Some of these results are doubtful; see the notes after them.", "values": {"host_band_gap_eV": 2.39, "stable_charges": null, "transition_levels": [{"charges": "+1/0", "above_valence_band_eV": null, "below_conduction_band_eV": null}]}, "structure": {"cell": {"a": 6.229, "c": 15.446}, "sites": [["Ba", "3a", 0.4318, 0, "1/3"], ["Cu", "6c", 0.0684, 0.4218, 0.4221], ["Ge", "3b", 0.2886, 0, "5/6"], ["S", "6c", 0.0461, 0.5306, 0.0528], ["S", "6c", 0.0944, 0.7632, 0.498]], "relaxed_in": "r²SCAN", "starting_structure": "a measured one from the Crystallography Open Database"}, "ground_state": {"method": "r²SCAN", "program": "our DFT code", "energy_above_hull_meV_per_atom": 0, "magnetic_order": "none"}, "notes_on_the_results": {"notes": ["Charges from +2 to 0 were calculated, in a supercell of 72 atoms whose images lie 10.8 Å apart. There, at one mean-value k-point, away from Γ, VASP relaxed eight defect structures with PBEsol, and then, with r²SCAN, the best at each charge that the defect held. A relaxation stops, often at its first step in the second functional, once it is predicted to gain under 4 meV more in the first or 8 meV in the second, and that gain is counted. One that runs out of steps may have up to 50 meV left. The size correction (after Kumagai and Oba) uses a static permittivity of 10.3 to 10.4 by axis. Of two sites it is on the one that is lowest at a charge of +2, by 0.02 eV in PBEsol. Its other charges were started only there, and on another site its levels may differ.", "VASP then ran HSE06 on two of the defect's structures and on the perfect cell, with the atoms held. Those are the states that were stable in r²SCAN or might become so, and the hybrid hasn't tested any other charge. The valence-band top is the perfect cell's highest level, moved by r²SCAN's step from its k-point to the true top, and the gap of 2.4 eV is HSE06's by our DFT code.", "A carrier is widely spread in the hybrid. In so small a cell its exchange with itself and the size correction then make its level too deep, so that isn't settled.", "As the Fermi level rises through the gap, the defect's charge seems to go from +1 to 0. (+1/0) isn't settled, and came out 0.17 eV above the valence-band top and 2.21 eV below the conduction-band bottom. No negative state was found to be stable in the gap.", "Counting from the valence-band top, the study from r²SCAN's energies, in the same gap, has no level in the gap.", "At a charge of +1, with one unpaired electron and 46% of the atoms' spin on one Ge and two S, its nearest Ge (at first 2.24 Å away) moves about 0.2 Å inwards, and its 2 nearest Cu (at first 2.33 to 2.39 Å away) move about 0.5 Å outwards. At a charge of 0, its nearest Ge (at first 2.24 Å away) moves about 0.4 Å inwards, and its 2 nearest Cu (at first 2.33 to 2.39 Å away) move about 0.5 Å outwards.", "At a charge of +1, HSE06 leaves a force of 1.0 eV/Å, net of any in the perfect cell, on an atom, so that state might gain up to some tenths of an eV by relaxing. At a charge of +1 a carrier has a wide orbital, which in so small a cell gains up to 0.08 eV too much by exchange with itself, so it may be bound that much less.", "No run was made at a negative charge, since the search stops where PBEsol shows no level of the defect's own for more electrons, so such a state isn't ruled out.", "The study in r²SCAN has these doubts, which the hybrid hasn't tested. A separate search, for the crystal's doping limits, found this defect lower, with a formation energy at the valence-band top of 5.47 eV at a charge of −2, though perhaps on another site. So a stable charge or a level may be missing or wrong here.", "The remaining notes are on the crystal's structure and ground state.", "The crystal's relaxation began in space group P3_1 with 24 atoms in the primitive cell, and ended within 0.03 Å of the higher symmetry of space group P3_121."]}, "run_times": {"this_property": ["Our DFT code, r²SCAN single point (24 atoms, 36 k-points): 27 s on 4 vCPUs (Intel Xeon Platinum 8259CL).", "Our DFT code, HSE06 single point with band energies (24 atoms, 36 k-points, bands at 1 k-point): 4.3 min on 16 vCPUs (AMD EPYC).", "Our DFT code, r²SCAN single point with band energies (24 atoms, 50 k-points, bands at 4 k-points): 38 s on 4 vCPUs (Intel Xeon Platinum 8488C).", "Our DFT code, r²SCAN DFPT Γ-point phonons, permittivity and Born charges with their ground state (24 atoms, 50 k-points, further k-points of its own for the field's response): 4.0 min on 16 vCPUs (AMD EPYC).", "pydefect, finite-size charge corrections, 8 runs: 2 to 3 s each on 4 vCPUs, summing to 17 s.", "Its runs, timed or not, include those on the perfect crystal, and the semilocal search for the defect's structures."]}}